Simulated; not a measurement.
{"formula": "C11H14N2O7S", "space_group": "P2_1", "property": "spin–orbit splittings at the band edges", "method": {"name": "r²SCAN with spin–orbit coupling", "program": "dft", "known_error": "In our tests on 11 semiconductors with no atom heavier than tellurium, r²SCAN's split-off energies were typically 5% under the measured ones (in Carrier and Wei, arXiv:cond-mat/0403409), while its gaps are usually too narrow, and its spin splittings have had only one test against measurement (Sakano et al., arXiv:1205.3005)."}, "notes": ["The bands, and so the gap, were made self-consistent with spin–orbit coupling, with no atom moved.", "Coordinates of k are in the reciprocal axes of the conventional cell.", "The remaining notes are on the crystal's structure and ground state.", "In a crystal of molecules, the gap in r²SCAN+rVV10 was typically 35 to 45% narrower than by G₀W₀ in our tests."], "structure": {"cell": {"a": 5.155, "b": 7.095, "c": 17.092, "beta": 89.32}, "sites": [["C", "2a", -0.0087, 0, 0.2379], ["C", "2a", 0.0392, 0.207, 0.2238], ["C", "2a", 0.1942, 0.8288, 0.5342], ["C", "2a", 0.2033, 0.43, 0.0501], ["C", "2a", 0.2168, 0.4501, 0.3001], ["C", "2a", 0.2762, 0.6049, 0.0962], ["C", "2a", 0.3077, 0.2551, 0.1918], ["C", "2a", 0.3426, 0.4605, 0.2187], ["C", "2a", 0.3582, 0.6815, 0.562], ["C", "2a", 0.4289, 0.0501, 0.6173], ["C", "2a", 0.4519, 0.2239, 0.387], ["H", "2a", -0.005, 0.404, 0.0522], ["H", "2a", 0.054, 0.9231, 0.1855], ["H", "2a", 0.1119, 0.7612, 0.8145], ["H", "2a", 0.1085, 0.9496, 0.2868], ["H", "2a", 0.135, 0.5863, 0.3168], ["H", "2a", 0.1314, 0.1175, 0.5442], ["H", "2a", 0.1789, 0.7275, 0.072], ["H", "2a", 0.2692, 0.4407, 0.9893], ["H", "2a", 0.3057, 0.3734, 0.709], ["H", "2a", 0.3238, 0.5381, 0.5436], ["H", "2a", 0.3183, 0.1192, 0.3654], ["H", "2a", 0.4564, 0.1636, 0.2173], ["H", "2a", 0.4863, 0.6301, 0.0935], ["H", "2a", 0.4537, 1.005, 0.78], ["O", "2a", 0.0163, 0.8127, 0.4864], ["O", "2a", 0.0246, 0.3119, 0.2973], ["O", "2a", 0.192, 0.5885, 0.1757], ["O", "2a", 0.2367, 0.0604, 0.0611], ["O", "2a", 0.2773, 0.4722, 0.7475], ["O", "2a", 0.3632, 0.7498, 0.9233], ["O", "2a", 0.458, 0.2103, 0.6433], ["N", "2a", 0.2438, 0.0057, 0.5644], ["N", "2a", 0.4133, 0.4025, 0.3599], ["S", "2a", 0.3594, 0.2302, 0.089]], "relaxed_in": "r²SCAN+rVV10", "starting_structure": "a measured one from the Crystallography Open Database"}, "values": {"r²SCAN_gap_without_the_coupling_eV": 4.0, "r²SCAN_gap_with_the_coupling_eV": 4.0, "valence_top_at": "near k = (0.33, 0.29, 0.42)", "conduction_bottom_at": "near k = (0.25, 0, 0.5)", "valence_spin_splitting_meV": 1, "conduction_spin_splitting_meV": 0}, "ground_state": {"method": "r²SCAN+rVV10", "program": "dft", "energy_above_hull_meV_per_atom": 240, "magnetic_order": "none"}, "notes_on_the_results": {"notes": ["Without the coupling, neither edge is a threefold level that lies clear of the other bands, so no split-off energy is given.", "Spins at the valence edge: the band's two branches lie within 1 meV of each other. The edge is a valley away from the k-points at which time reversal makes them meet, so it has no linear coefficient.", "Spins at the conduction edge: the band's two branches lie within 1 meV of each other. The edge is a valley away from the k-points at which time reversal makes them meet, so it has no linear coefficient."]}, "run_times": {"this_property": ["r²SCAN single point, 2 runs (70 atoms): 6 s (16 k-points) and 43 s (72 k-points) on 16 vCPUs.", "r²SCAN single point with band energies, 2 runs (70 atoms, 16 k-points): 17 s (bands at 37 k-points) and 1.7 min (bands at 50 k-points) on 16 vCPUs.", "r²SCAN+SOC single point with band energies (70 atoms, 16 k-points, with a search for the band edges over many further k-points): 1.8 min on 16 vCPUs (AMD EPYC).", "Together these used 73 vCPU-minutes."]}}